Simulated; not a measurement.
{"formula": "CaYPd5As2", "space_group": "P4/mmm", "property": "Bader charges", "method": {"name": "r²SCAN, with Bader's analysis of the density", "program": "our DFT code", "known_error": "In our tests on over 100 crystals, our DFT code's and VASP's mean charges of an element differed by 0.01 e in the median, and by about 0.3 e at most, in perchlorates, where our DFT code's match a calculation with all the electrons."}, "notes": ["A Bader charge is not an oxidation state: in a salt it's usually smaller, and in an alloy it also counts how the atoms share the space.", "Our own script averages the atoms' charges, and gives any maximum of the density on a bond between two like atoms of a non-metal or metalloid to those atoms.", "Electrons between the atoms, as in an electride, count as an atom's unless the density has a maximum there."], "values": {"mean_charges_e": {"Ca": 1.35, "Y": 1.84, "Pd": -0.5, "As": -0.35}, "mean_basin_volumes_Å3": {"Ca": 11.9, "Y": 15.7, "Pd": 19.4, "As": 18.1}}, "structure": {"cell": {"a": 4.265, "c": 8.84}, "sites": [["Ca", "1a", 0, 0, 0], ["Y", "1b", 0, 0, 0.5], ["Pd", "1c", 0.5, 0.5, 0], ["Pd", "4i", 0, 0.5, 0.2279], ["As", "2h", 0.5, 0.5, 0.3614]], "relaxed_in": "r²SCAN", "starting_structure": "a calculated one from the Alexandria database"}, "ground_state": {"method": "r²SCAN", "program": "our DFT code", "energy_above_hull_meV_per_atom": 106, "magnetic_order": "none"}, "run_times": {"this_property": ["Our DFT code, r²SCAN single point with Bader charges (9 atoms, 512 k-points): 26 s on 4 vCPUs (Intel Xeon)."]}}